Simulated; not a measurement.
{"formula": "Ca2FeSbO6", "space_group": "P2_1/c", "property": "phonon spectrum", "method": {"name": "harmonic phonons by finite displacements in r²SCAN+U", "program": "The DFT code for the forces and phonopy 4.13 for the interpolation, with our own scripts for the force constants and sums", "known_error": "In our tests of r²SCAN on magnetic insulators, mostly with a U, the highest optical frequency at Γ, without any longitudinal shift, was typically 1% from the measured one and at worst 35% (17 crystals), and the entropy, which lacks the spins' part, up to 22% too low (4)."}, "notes": ["The force constants are from frozen waves at 8 distinct wavevectors, on a superlattice that is at least 10 Å across.", "Its magnetic state has less symmetry than its space group, as has any distortion that comes with it, which can split modes, and where it makes two kinds of one named point, the softer is listed.", "The LO–TO splitting is from Born charges and ε∞ found by perturbation theory with PBEsol+U, on the crystal as relaxed in PBEsol+U, with a U of 3.5 eV on Fe, so the longitudinal modes and the highest frequency are less sure than the rest.", "The sums over the modes are given whether or not the crystal survives to each temperature, and leave out anharmonicity, thermal expansion and the spins' part.", "An instability between the calculated wavevectors could be missed, as could a weak one to a uniform strain.", "The Debye temperature is that of a Debye spectrum with the same mean frequency, and can lie far from the usual one, which rests on the sound waves.", "The dispersion's lines are in the reciprocal axes of the conventional cell, and run from Γ up to the wave that doubles the primitive cell. A point with * is interpolated, which is least sure for the lowest branches, and can make a real mode imaginary. At ζ = 0 the longitudinal modes have their shift for that direction. The moments make some equivalent directions unlike. Each line is only one of those, and its indices don't say which.", "Wavevectors q are in the reciprocal axes of the conventional cell.", "The values leave out spin–orbit coupling.", "The remaining notes are on the crystal's structure and ground state.", "In our tests on oxides, the gap in r²SCAN with a U missed measured ones by 0.5 eV on average, and was about as often too wide as too narrow.", "r²SCAN+U can choose the wrong magnetic order, or give one to a crystal that really has none."], "structure": {"cell": {"a": 5.429, "b": 5.559, "c": 9.442, "beta": 124.93}, "sites": [["Ca", "4e", 0.2373, 0.0496, 0.7494], ["Fe", "2a", 0, 0, 0], ["Sb", "2d", 0.5, 0, 0.5], ["O", "4e", 0.1593, 0.2024, 0.4534], ["O", "4e", 0.2522, 0.7082, 0.4518], ["O", "4e", 0.3433, 0.0284, 0.2525]], "relaxed_in": "r²SCAN+U (U = 2.5 eV on Fe)", "starting_structure": "a calculated one from the Materials Project"}, "values": {"has_imaginary_modes": false, "highest_frequency_cm-1": 739, "optical_frequencies_at_gamma_cm-1": [114, 129, 154, 159, 162, 175, 178, 179, 184, 184, 191, 198, 210, 215, 221, 226, 228, 240, 246, 250, 252, 261, 272, 275, 284, 287, 302, 313, 317, 323, 325, 339, 357, 358, 368, 376, 386, 388, 429, 433, 434, 437, 443, 462, 496, 523, 528, 528, 595, 599, 604, 613, 617, 624, 696, 714, 731], "frequencies_at_zone_boundary_cm-1": {"q = (0, 0, 1/2)": [84, 84, 92, 92, 143, 143, 150, 150, 168, 168, 188, 188, 194, 194, 202, 202, 224, 224, 229, 229, 243, 243, 249, 249, 270, 271, 283, 283, 295, 295, 321, 321, 328, 328, 351, 351, 365, 365, 383, 383, 426, 426, 439, 440, 452, 452, 488, 488, 526, 526, 558, 558, 599, 599, 617, 618, 714, 714, 730, 730], "q = (1/2, 1/2, 1/2)": [102, 102, 113, 113, 150, 150, 150, 151, 161, 161, 168, 168, 177, 177, 194, 194, 202, 203, 228, 228, 245, 246, 247, 247, 262, 263, 278, 279, 313, 314, 319, 320, 339, 339, 367, 368, 379, 380, 400, 401, 409, 409, 430, 431, 466, 467, 498, 498, 532, 532, 593, 593, 606, 606, 614, 614, 692, 694, 716, 717], "q = (0, 1/2, 0)": [106, 106, 122, 122, 139, 139, 144, 144, 165, 166, 169, 169, 185, 185, 203, 203, 213, 213, 237, 237, 250, 250, 258, 258, 266, 266, 294, 294, 300, 300, 320, 320, 338, 338, 346, 346, 371, 371, 398, 398, 414, 414, 423, 423, 461, 461, 488, 488, 547, 547, 559, 559, 596, 596, 611, 611, 714, 714, 731, 731], "q = (1/2, 0, 0)": [106, 115, 115, 116, 124, 134, 136, 151, 156, 156, 158, 174, 201, 207, 209, 212, 221, 226, 228, 240, 246, 247, 251, 258, 260, 268, 273, 283, 286, 308, 316, 319, 329, 334, 355, 357, 371, 379, 382, 382, 393, 395, 422, 426, 487, 488, 489, 496, 538, 549, 550, 561, 584, 585, 592, 601, 721, 721, 737, 739], "q = (0, 1/2, 1/2)": [106, 106, 115, 116, 121, 121, 142, 142, 160, 160, 168, 168, 213, 213, 213, 213, 231, 231, 234, 234, 238, 238, 268, 268, 280, 280, 285, 285, 289, 290, 314, 315, 322, 322, 357, 357, 379, 379, 393, 394, 404, 404, 421, 422, 475, 475, 478, 478, 549, 550, 558, 558, 591, 592, 596, 597, 720, 720, 739, 739], "q = (1/2, 0, 1/2)": [106, 106, 113, 113, 137, 138, 149, 149, 155, 155, 164, 164, 200, 201, 210, 210, 219, 220, 226, 226, 244, 244, 259, 259, 264, 265, 274, 274, 310, 310, 313, 313, 333, 333, 351, 351, 378, 378, 390, 390, 395, 395, 423, 423, 479, 480, 501, 501, 544, 544, 551, 551, 586, 586, 612, 612, 715, 715, 732, 732], "q = (1/2, 1/2, 0)": [124, 124, 128, 128, 138, 138, 141, 141, 152, 152, 161, 161, 181, 182, 185, 185, 219, 220, 228, 228, 238, 238, 244, 244, 278, 278, 294, 294, 307, 307, 331, 331, 350, 351, 360, 360, 365, 365, 388, 388, 410, 410, 421, 422, 481, 481, 490, 490, 550, 550, 574, 574, 600, 600, 603, 603, 708, 708, 721, 721]}, "dispersion_cm-1": {"(ζ, 0, 0)": {"ζ = 0": [0, 0, 0, 114, 133, 154, 160, 162, 175, 178, 179, 184, 186, 191, 198, 215, 218, 221, 226, 228, 240, 246, 252, 261, 272, 275, 284, 287, 299, 308, 313, 317, 323, 325, 339, 357, 358, 368, 382, 386, 429, 433, 434, 437, 443, 462, 496, 496, 523, 528, 528, 595, 599, 604, 613, 619, 696, 714, 714, 731], "ζ = 1/4*": [70, 77, 118, 124, 132, 139, 146, 153, 158, 169, 172, 173, 187, 194, 204, 209, 209, 217, 228, 229, 240, 247, 260, 269, 273, 276, 287, 288, 289, 304, 312, 321, 324, 331, 338, 357, 367, 370, 384, 384, 404, 410, 432, 433, 463, 476, 493, 500, 532, 537, 537, 587, 591, 595, 598, 610, 710, 719, 727, 733], "ζ = 1/2": [106, 115, 115, 116, 124, 134, 136, 151, 156, 156, 158, 174, 201, 207, 209, 212, 221, 226, 228, 240, 246, 247, 251, 258, 260, 268, 273, 283, 286, 308, 316, 319, 329, 334, 355, 357, 371, 379, 382, 382, 393, 395, 422, 426, 487, 488, 489, 496, 538, 549, 550, 561, 584, 585, 592, 601, 721, 721, 737, 739]}, "(0, ζ, 0)": {"ζ = 0": [0, 0, 0, 115, 129, 156, 159, 162, 176, 178, 180, 184, 184, 191, 198, 210, 215, 226, 228, 230, 241, 246, 250, 252, 261, 275, 284, 285, 302, 302, 313, 317, 325, 332, 357, 357, 367, 376, 386, 388, 423, 429, 434, 437, 443, 452, 462, 507, 523, 528, 528, 595, 601, 613, 617, 624, 696, 711, 714, 731], "ζ = 1/4*": [59, 68, 105, 124, 140, 143, 147, 158, 169, 172, 173, 177, 182, 191, 197, 200, 209, 222, 226, 239, 239, 245, 256, 259, 266, 273, 292, 294, 296, 302, 322, 322, 325, 333, 353, 354, 362, 377, 384, 405, 415, 415, 431, 436, 447, 457, 476, 499, 530, 539, 542, 577, 601, 608, 615, 615, 706, 714, 721, 733], "ζ = 1/2": [106, 106, 122, 122, 139, 139, 144, 144, 165, 166, 169, 169, 185, 185, 203, 203, 213, 213, 237, 237, 250, 250, 258, 258, 266, 266, 294, 294, 300, 300, 320, 320, 338, 338, 346, 346, 371, 371, 398, 398, 414, 414, 423, 423, 461, 461, 488, 488, 547, 547, 559, 559, 596, 596, 611, 611, 714, 714, 731, 731]}, "(0, 0, ζ)": {"ζ = 0": [0, 0, 0, 114, 136, 154, 159, 162, 175, 178, 179, 184, 191, 198, 202, 211, 215, 221, 226, 228, 240, 246, 250, 261, 272, 275, 284, 287, 302, 306, 315, 317, 323, 325, 339, 357, 358, 372, 386, 388, 428, 433, 434, 437, 443, 462, 472, 496, 523, 528, 528, 595, 599, 604, 613, 624, 696, 714, 717, 731], "ζ = 1/4*": [45, 49, 80, 108, 124, 148, 153, 160, 171, 185, 185, 190, 191, 199, 206, 207, 213, 214, 225, 228, 241, 242, 253, 259, 267, 277, 282, 291, 297, 299, 314, 322, 325, 328, 341, 357, 360, 369, 385, 385, 425, 430, 437, 440, 445, 459, 478, 495, 526, 527, 534, 586, 596, 602, 614, 622, 704, 717, 721, 731], "ζ = 1/2": [84, 84, 92, 92, 143, 143, 150, 150, 168, 168, 188, 188, 194, 194, 202, 202, 224, 224, 229, 229, 243, 243, 249, 249, 270, 271, 283, 283, 295, 295, 321, 321, 328, 328, 351, 351, 365, 365, 383, 383, 426, 426, 439, 440, 452, 452, 488, 488, 526, 526, 558, 558, 599, 599, 617, 618, 714, 714, 730, 730]}}, "density_of_states": {"bin_width_cm-1": 40, "percent_of_modes": [0, 1, 4, 10, 10, 10, 9, 8, 8, 7, 6, 3, 4, 5, 5, 4, 0, 4, 3]}, "mean_frequency_cm-1": 345, "mean_frequency_by_element_cm-1": {"Ca": 215, "Fe": 245, "Sb": 247, "O": 421}, "debye_temperature_of_the_mean_frequency_K": 661, "widest_gap_cm-1": 68, "branch_groups": [{"branches": 48, "range_cm-1": [0, 507], "kinetic_energy_percent": {"O": 51, "Ca": 25, "Fe": 12, "Sb": 12}}, {"branches": 8, "range_cm-1": [523, 624], "kinetic_energy_percent": {"O": 96}}, {"branches": 4, "range_cm-1": [692, 739], "kinetic_energy_percent": {"O": 95}}], "zero_point_energy_meV_per_atom": 64.1, "vibrational_free_energy_meV_per_atom": {"50 K": 64, "100 K": 63, "200 K": 55, "298 K": 39, "600 K": -46, "1000 K": -214}, "vibrational_entropy_J_per_K_mol_atoms": {"50 K": 0.7, "100 K": 3.8, "200 K": 11.8, "298 K": 18.8, "600 K": 34.0, "1000 K": 46.2}, "isochoric_heat_capacity_J_per_K_mol_atoms": {"50 K": 2.1, "100 K": 7.6, "200 K": 15.6, "298 K": 19.5, "600 K": 23.3, "1000 K": 24.3}, "isochoric_specific_heat_at_298_K_J_per_g_K": 0.551, "mean_on_site_force_constant_N_per_m": {"Ca": 128, "Fe": 227, "Sb": 590, "O": 194}, "rms_displacement_along_one_axis_at_298_K_Å": {"Ca": 0.08, "Fe": 0.063, "Sb": 0.051, "O": 0.079}, "rms_displacement_along_one_axis_at_0_K_Å": {"Ca": 0.048, "Fe": 0.038, "Sb": 0.028, "O": 0.056}, "rms_displacement_by_axis_at_298_K_Å": {"Ca": {"a": 0.079, "b": 0.078, "c": 0.082}, "Fe": {"a": 0.063, "b": 0.063, "c": 0.062}, "Sb": {"a": 0.052, "b": 0.051, "c": 0.052}, "O": {"a": 0.078, "b": 0.079, "c": 0.079}}}, "ground_state": {"method": "r²SCAN+U", "program": "dft", "energy_above_hull_meV_per_atom": 0, "magnetic_order": "antiferromagnetic"}, "notes_on_the_results": {"notes": ["The optical frequencies at Γ are without the shift of the longitudinal modes, which takes none above the highest.", "The zone's boundary is listed only where a wave doubles the cell. The softest mode there has 38% of its kinetic energy on Sb, 26% on O, 22% on Ca and 14% on Fe, and moves the atoms mostly along a.", "The forces are those of its calculated antiferromagnetic order at 0 K."]}, "run_times": {"this_property": ["r²SCAN+U single point, 289 runs (spin-polarised): from 21 s (40 atoms, 32 k-points) to 89 s (80 atoms, 16 k-points) on 16 vCPUs (AMD EPYC), summing to 3.7 h.", "PBEsol+U single point, 2 runs (40 atoms, spin-polarised): 13 s (24 k-points) and 36 s (90 k-points) on 16 vCPUs (AMD EPYC).", "PBEsol+U relaxation (40 atoms, 24 k-points, spin-polarised, 5 steps): 27 s on 16 vCPUs (AMD EPYC).", "PBEsol+U single point with band energies, 2 runs (40 atoms, 90 k-points, spin-polarised): 34 s (bands at 7 k-points) and 63 s (bands at 69 k-points) on 16 vCPUs (AMD EPYC).", "PBEsol+U DFPT permittivity and Born charges with their ground state (40 atoms, 36 k-points, 4×4×4 k-mesh for the field's response in a reduced basis, spin-polarised): 14 min on 16 vCPUs (AMD EPYC).", "phonopy, phonon spectrum and thermal properties from given force constants (20 atoms): 28 s on 4 vCPUs (Intel Xeon).", "phonopy, phonon density of states from given force constants (20 atoms): 10 s on 4 vCPUs (Intel Xeon).", "phonopy, phonon dispersion from given force constants (20 atoms): 1 s on 4 vCPUs (Intel Xeon).", "Together these used 63 vCPU-hours."]}}